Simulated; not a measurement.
{"formula": "FrVP2S7", "space_group": "C2", "property": "electric field gradients and quadrupole couplings", "method": {"name": "r²SCAN+rVV10", "program": "dft", "known_error": "In our tests on 74 crystals, none a known magnet or with a U, 83 quadrupole couplings lay typically 10% from the measured ones, but small ones can be far off, and in four salts with nearly degenerate d orbitals Fe's Mössbauer splittings were mostly 1.6 to 3 times too large."}, "notes": ["The gradients are for atoms at rest. Vzz is the tensor's principal value of largest size. A coupling is the size of eQVzz/h, for the isotope's tabulated quadrupole moment Q (Stone, IAEA, INDC(NDS)-0833, 2021). A site's number counts its element's sites in the structure's order.", "We haven't compared a gradient at Fr with measurement, so the known error doesn't cover it.", "The gradients are those of the magnetic state, whose order, uneven filling of the orbitals or slight distortion can give a site a gradient or an asymmetry that the structure's symmetry forbids. Where it makes a site's atoms differ, the largest is given. An NQR line leaves out the hyperfine field of that order, which would split it.", "The values leave out spin–orbit coupling.", "The remaining notes are on the crystal's structure and ground state.", "Nearly all the compounds of Fr from which the hull is built are copies of like elements' compounds, so a missing competing phase is likelier than usual.", "Without a U, the gap in r²SCAN+rVV10 of a compound with moments on an open d shell can be several times too narrow.", "r²SCAN+rVV10 can choose the wrong magnetic order, or give one to a crystal that really has none."], "structure": {"cell": {"a": 8.63, "b": 9.533, "c": 6.839, "beta": 97.97}, "sites": [["Fr", "2a", 0, 0, 0], ["V", "2b", 0, 0.3954, 0.5], ["P", "4c", 0.1968, 0.7532, 0.5808], ["S", "2b", 0, 0.8895, 0.5], ["S", "4c", 0.1276, 0.581, 0.7155], ["S", "4c", 0.1585, 0.3699, 0.2273], ["S", "4c", 0.1924, 0.2325, 0.6612]], "relaxed_in": "r²SCAN+rVV10", "starting_structure": "a guess, made by putting other elements into another crystal's structure, with its cell estimated from like compounds, by learned potentials and a fit to DFT's volumes"}, "values": {"sites": {"Fr": {"Vzz_1e21_V_per_m2": 14.0, "asymmetry": 0.55}, "V": {"Vzz_1e21_V_per_m2": -7.38, "asymmetry": 0.22, "Vzz_axis": "at 81° to its shortest bond (to S)", "isotope": "51V", "quadrupole_coupling_size_MHz": 9.28, "highest_NQR_line_MHz": 1.98}, "P": {"Vzz_1e21_V_per_m2": 3.2, "asymmetry": 0.31}, "S1": {"Vzz_1e21_V_per_m2": -20.2, "asymmetry": 0.61, "isotope": "33S", "quadrupole_coupling_size_MHz": 34.0, "highest_NQR_line_MHz": 18.0}, "S2": {"Vzz_1e21_V_per_m2": 18.2, "asymmetry": 0.31, "isotope": "33S", "quadrupole_coupling_size_MHz": 30.5, "highest_NQR_line_MHz": 15.5}, "S3": {"Vzz_1e21_V_per_m2": 17.3, "asymmetry": 0.31, "isotope": "33S", "quadrupole_coupling_size_MHz": 29.0, "highest_NQR_line_MHz": 14.8}, "S4": {"Vzz_1e21_V_per_m2": 17.1, "asymmetry": 0.32, "isotope": "33S", "quadrupole_coupling_size_MHz": 28.7, "highest_NQR_line_MHz": 14.6}}}, "ground_state": {"method": "r²SCAN+rVV10", "program": "dft", "energy_above_hull_meV_per_atom": 0, "magnetic_order": "antiferromagnetic"}, "notes_on_the_results": {"notes": ["By Löwdin's projections, V's d orbitals hold 3.61 electrons, and dxy + dx²−y² − (dxz + dyz)/2 − dz² is −0.50, with z along the axis of Vzz. These counts move charge from anions to cations, so they compare only between sites with like neighbours, and to about 0.03 electron. A positive imbalance makes Vzz more positive, but uneven p orbitals, which aren't counted, often outweigh it."]}, "run_times": {"this_property": ["r²SCAN+rVV10 single point with electric field gradients (22 atoms, 72 k-points, spin-polarised): 49 s on 16 vCPUs (Intel Xeon).", "r²SCAN+rVV10 single point (22 atoms, 72 k-points, spin-polarised): 83 s on 16 vCPUs (Intel Xeon).", "Together these used 35 vCPU-minutes."]}}